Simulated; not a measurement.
{"formula": "Zn2GeSiN4", "space_group": "P2_1", "property": "point defect", "of": {"defect": "Ge vacancy"}, "method": {"name": "HSE06 supercell at one k-point, with the atoms held where r²SCAN left them after a search in PBEsol, and corrected for its size", "program": "VASP 6.6.1, with our DFT code for the band gap and the permittivities, and pydefect 0.10.1 for the correction", "known_error": "This sort of defect wasn't checked systematically, but donors' levels deeper than 0.1 eV were 0.3 eV from measured ones on average, and anion vacancies' 0.5 eV; it binds localised holes less deeply than our study in r²SCAN, by up to 2 eV in the widest gaps."}, "notes": ["Charges from +2 to −4 were calculated, in a supercell of 64 atoms whose images lie 9.7 Å apart. There, at one mean-value k-point, away from Γ, VASP relaxed 57 defect structures with PBEsol, and then, with r²SCAN, the best at each charge that the defect held. A relaxation stops, often at its first step in the second functional, once it is predicted to gain under 4 meV more in the first or 8 meV in the second, and that gain is counted. One that runs out of steps may have up to 50 meV left. The size correction (after Kumagai and Oba) uses a static permittivity of 9.3 to 10.1 by axis.", "At a charge of −2 or above, the vacancy's holes can bond the anions around it in many ways. So further starting structures brought those anions together, or moved one towards the empty site. The most promising new structures, if any, were also relaxed in r²SCAN, and count where it finds them clearly lower. A still lower one isn't ruled out.", "The remaining notes are on the crystal's structure and ground state.", "The gap in r²SCAN is typically 20 to 30% too narrow, by our tests."], "caution": "Some of these results are doubtful; see the notes after them.", "structure": {"cell": {"a": 5.343, "b": 5.098, "c": 6.342, "beta": 90.25}, "sites": [["Zn", "2a", 0.0787, 0, 0.3721], ["Zn", "2a", 0.4106, 0.5009, 0.8788], ["Ge", "2a", 0.4245, 0.503, 0.3704], ["Si", "2a", 0.0742, -0.0011, 0.8786], ["N", "2a", 0.0573, 0.3423, 0.9035], ["N", "2a", 0.091, 0.4007, 0.3482], ["N", "2a", 0.3864, 0.8991, 0.8603], ["N", "2a", 0.4361, 0.8653, 0.3879]], "relaxed_in": "r²SCAN", "starting_structure": "a calculated one from the Materials Project"}, "values": {"host_band_gap_eV": 4.16, "stable_charges": null, "transition_levels": [{"charges": "+2/+1", "above_valence_band_eV": 1.23, "below_conduction_band_eV": 2.93}, {"charges": "+1/0", "above_valence_band_eV": 1.95, "below_conduction_band_eV": 2.21}, {"charges": "0/-1", "above_valence_band_eV": null, "below_conduction_band_eV": null}, {"charges": "-1/-3", "above_valence_band_eV": null, "below_conduction_band_eV": null}, {"charges": "-3/-4", "above_valence_band_eV": null, "below_conduction_band_eV": null}]}, "ground_state": {"method": "r²SCAN", "program": "our DFT code", "energy_above_hull_meV_per_atom": 6, "magnetic_order": "none"}, "notes_on_the_results": {"notes": ["VASP then ran HSE06 on eight of the defect's structures and on the perfect cell, with the atoms held. Those are the states that were stable in r²SCAN or might become so, and the hybrid hasn't tested any other charge. The valence-band top is the perfect cell's highest level, moved by r²SCAN's step from its k-point to the true top, and the gap of 4.2 eV is HSE06's by our DFT code.", "A hybrid can put a charge's structures and spins in another order than r²SCAN does, and tends to favour bonds between anions. So any other one that r²SCAN had relaxed was to be repeated too, if by r²SCAN's differences of energy it would come within 0.2 eV of being stable in HSE06, or within 0.8 eV where it has more such bonds than r²SCAN's choice. That added two runs, at a charge of 0 and −1, but none of them changes the stable states.", "The level (+2/+1) lies 1.23 eV above the valence-band top and 2.93 eV below the conduction-band bottom. (+1/0) lies 1.95 eV above the valence-band top and 2.21 eV below the conduction-band bottom.", "At a charge of −4, its 4 nearest N (at first 1.85 Å away) move about 0.15 Å outwards. At a charge of −3, with one unpaired electron and 70% of the atoms' spin on one N, its 4 nearest N (at first 1.85 Å away) move about 0.15 Å outwards. At a charge of −1, with one unpaired electron and 66% of the atoms' spin on one N, one N atom nearby moves 1.9 Å, into the empty site, and then has 2 N at 1.43 Å. At a charge of 0, one N atom nearby moves 2.0 Å, into the empty site, and then has 3 N at 1.46 to 1.56 Å. At a charge of +1, with one unpaired electron and 53% of the atoms' spin on one N, one N atom nearby moves 2.2 Å, into the empty site, and then has 3 N at 1.40 to 1.46 Å.", "At a charge of +2, HSE06 leaves a force of 1.0 eV/Å, net of any in the perfect cell, on an atom, so that state might gain up to some tenths of an eV by relaxing.", "At a charge of 0 and +1 it has in effect become N on Ge's site beside a vacancy of N. No barrier to that change was calculated, so a plain vacancy may persist, with other levels. Only the nearest neighbours are listed, so longer bonds may be left out.", "HSE06 often makes so wide a gap too narrow, by a few tenths of an eV or, in the widest, by over 2 eV, so levels may lie further from one edge or both than is given, and one just inside the true gap may be missed.", "Separate calculations, on this crystal or similar ones, suggest that, at a charge of −2, −3 or −4, the vacancy may have a lower structure than this search found, in which an atom of another element has left its own site for the empty one. So the values that this is estimated to change most aren't given, and others may be off by some tenths of an eV. The other values and notes are for the structures that were found, which may persist behind a barrier that wasn't calculated."]}, "run_times": {"this_property": ["Our DFT code, r²SCAN single point (16 atoms, 54 k-points): 17 s on 4 vCPUs (Intel Xeon Platinum 8259CL).", "Our DFT code, HSE06 single point with band energies (16 atoms, 36 k-points, bands at 3 k-points): 67 s on 16 vCPUs (Intel Xeon).", "Our DFT code, r²SCAN single point with band energies (16 atoms, 108 k-points, bands at 4 k-points): 25 s on 4 vCPUs (Intel Xeon 6975P-C).", "Our DFT code, r²SCAN DFPT Γ-point phonons, permittivity and Born charges with their ground state (16 atoms, 54 k-points, further k-points of its own for the field's response): 1.7 min on 4 vCPUs (Intel Xeon 6975P-C).", "pydefect, finite-size charge corrections, 65 runs: 2 to 4 s each on 4 vCPUs, summing to 2.5 min.", "Its runs, timed or not, include those on the perfect crystal, and the semilocal search for the defect's structures."]}}